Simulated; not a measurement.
{"formula": "K2ZnSi4O10", "space_group": "P2_12_12_1", "property": "effective masses", "method": {"name": "r²SCAN without spin–orbit coupling or phonons, as the bare bands' conductivity masses, averaged over each edge's carriers at 300 K", "program": "The DFT code and BoltzTraP2 26.3.1", "known_error": "We have no test on bands as narrow as its holes', whose masses depend strongly on the functional, and whose real carriers often hop as small polarons, while in our tests the electrons' masses of 12 semiconductors were 8% off HSE06's."}, "notes": ["A carrier's mass is the harmonic mean over directions.", "The distance to the next band is the least at one k-point, among the states within 0.1 eV of the edge.", "A density-of-states mass gives the effective density of states at 300 K, and can lie under the conductivity mass where a band isn't parabolic.", "Coordinates of k are in the reciprocal axes of the conventional cell.", "The remaining notes are on the crystal's structure and ground state.", "The gap in r²SCAN is typically 20 to 30% too narrow, by our tests."], "values": {"electron_mass_mₑ": 0.51, "electron_masses_by_direction_mₑ": {"along a": 0.5, "along c": 0.51, "along b": 0.51}, "electron_density_of_states_mass_mₑ": 0.5, "effective_density_of_conduction_states_at_300_K_per_cm3": 9e+18, "conduction_bottom_at": "Γ", "distance_to_the_next_conduction_band_eV": 0.67, "hole_mass_mₑ": 21, "hole_masses_by_direction_mₑ": {"along a": 14, "along b": 22, "along c": 39}, "hole_density_of_states_mass_mₑ": 17, "effective_density_of_valence_states_at_300_K_per_cm3": 1.7e+21, "valence_top_at": "zone-boundary point k = (0.5, 0, 0.5)", "distance_to_the_next_valence_band_eV": 0.0}, "structure": {"cell": {"a": 7.066, "b": 10.053, "c": 14.055}, "sites": [["K", "4a", 0.0142, 0.1742, 0.1], ["K", "4a", 0.233, 0.4032, 0.62], ["Zn", "4a", 0.0174, 0.1951, 0.8557], ["Si", "4a", 0.0319, 0.9833, 0.5796], ["Si", "4a", 0.1738, 0.9005, 0.2285], ["Si", "4a", 0.2348, 0.0598, 0.402], ["Si", "4a", 0.2369, 0.3437, 0.3196], ["O", "4a", 0.0086, 0.3605, 0.3363], ["O", "4a", 0.0256, 0.831, 0.5501], ["O", "4a", 0.0821, 0.0792, 0.4886], ["O", "4a", 0.0911, 0.0338, 0.9273], ["O", "4a", 0.1051, 0.0021, 0.3133], ["O", "4a", 0.1729, 0.5331, 0.8808], ["O", "4a", 0.1918, 0.0082, 0.6609], ["O", "4a", 0.1923, 0.7919, 0.8729], ["O", "4a", 0.2161, 0.6525, 0.7092], ["O", "4a", 0.2272, 0.2299, 0.7688]], "relaxed_in": "r²SCAN", "starting_structure": "a measured one from the Crystallography Open Database"}, "ground_state": {"method": "r²SCAN", "program": "dft", "energy_above_hull_meV_per_atom": 0, "magnetic_order": "none"}, "notes_on_the_results": {"notes": ["The valence band comes within 0.02 eV of its top at Γ too.", "Two bands meet at the valence top, to within 5 meV."]}, "run_times": {"this_property": ["r²SCAN single point with band energies, 7 runs (68 atoms, 12 k-points): from 17 s (bands at 1 k-point) to 6.2 min (bands at 320 k-points) on 16 vCPUs (AMD EPYC), summing to 19 min.", "BoltzTraP2, band interpolation and Boltzmann transport (68 atoms, 16 bands, 243 irreducible k-points): 7 s on 4 vCPUs (AMD EPYC).", "Together these used 5.0 vCPU-hours."]}}